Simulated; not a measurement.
{"formula": "Ba6Ir2Au", "space_group": "P-31m", "property": "Mössbauer parameters", "of": {"nucleus": "197Au"}, "method": {"name": "r²SCAN", "program": "dft", "known_error": "Those of linear gold(I) were 11 to 38% too small, and those of square-planar gold(III) up to 1.9 mm/s off, most of all where the measured one is near zero."}, "notes": ["Spin–orbit coupling is left out, which can move the gradients at and beside Ir and Au. In our tests it moved some heavy elements' by next to nothing, and Bi's in Bi₂Se₃ by over half.", "The line was fitted to shifts from −1.47 to +2.45 mm/s, so one outside that range may be further off."], "structure": {"cell": {"a": 7.774, "c": 7.521}, "sites": [["Ba", "6k", 0.3486, 0, 0.2251], ["Ir", "2c", "1/3", "2/3", 0], ["Au", "1b", 0, 0, 0.5]], "relaxed_in": "r²SCAN", "starting_structure": "a calculated one from the Alexandria database"}, "values": {"sites": {"Au": {"isomer_shift_mm_per_s": null, "quadrupole_splitting_mm_per_s": -0.59, "Vzz_1e21_V_per_m2": -5.57, "asymmetry": 0, "Vzz_axis": "along c"}}}, "ground_state": {"method": "r²SCAN", "program": "dft", "energy_above_hull_meV_per_atom": null, "magnetic_order": "none"}, "notes_on_the_results": {"notes": ["The parameters are for atoms at rest. Velocities are for the γ ray of 77.3 keV. The splitting has the sign of eQVzz, for the ground level's tabulated quadrupole moment Q of +547 mb (Stone, IAEA, INDC(NDS)-0833, 2021).", "At Au the isomer shift comes out as +8.05 mm/s.", "By Löwdin's projections in the DFT code, Au's d orbitals hold 9.76 electrons, and dxy + dx²−y² − (dxz + dyz)/2 − dz² is +0.01, with z along the axis of Vzz. These counts move charge from anions to cations, so they compare only between sites with like neighbours, and to about 0.03 electron. A positive imbalance makes Vzz more positive, but uneven p orbitals, which aren't counted, often outweigh it.", "The isomer shift is against a source in Pt, from the density at the nucleus by a straight line that is fitted to the measured shifts of 12 sites. It misses those by nearly a fifth of their range, so the shift isn't given as a value.", "The remaining notes are on the crystal's structure and ground state.", "We don't give the energy above the hull, which is in doubt."]}, "run_times": {"this_property": ["r²SCAN single point with electric field gradients (9 atoms, 1,200 k-points): 3.3 min on 4 vCPUs (Intel Xeon).", "r²SCAN single point with electric field gradients on a coarser k-mesh as a check (9 atoms, 576 k-points): 64 s on 4 vCPUs (Intel Xeon).", "r²SCAN single point (9 atoms, 7×7×7 k-mesh): 42 s on 4 vCPUs (AMD EPYC).", "Together these used 20 vCPU-minutes."]}}